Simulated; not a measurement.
{"fragment": "H2", "formula": "H2", "face": "Mo₃Si(110)", "about": "Part of a network of reactions for the thermal atomic layer deposition of Mo3Si on itself. The slab was cut from the crystal at rev-vdW-DF2's lattice (a = 4.891 Å), and is 6.7 Å thick, with its lowest 44% of atoms held and Si outermost. In rev-vdW-DF2 it had the lowest surface energy of 15 endings of 5 low-index faces that aren't polar, each in its smallest cell, at chemical potentials midway between those of the film's equilibria with its two neighbouring solids. In rev-vdW-DF2's tests of this slab with Cl, CO and an adatom, a finer k-mesh than the energies' moved an energy of adsorption by up to 0.008 eV (0.5%), a wider cell (where the site was the same) by 0.005 eV (0.3%), and more held layers by 0.05 eV (3.1%), where the percentages are of those energies' mean size.", "method": "Plane-wave PAW DFT. rev-vdW-DF2 made the structures and vibrations, from starts that learned potentials proposed, and r²SCAN+rVV10, optB88-vdW and RPBE are single points on those structures. optB88-vdW is close kin to rev-vdW-DF2, so their agreement shows little, and RPBE has no dispersion, so it binds large fragments too weakly. A star marks what is adsorbed. Each fragment is alone in its cell on a clean face, where a film that grows is crowded and rough. Energies are electronic, with no zero-point energy unless they say so. The slab is Mo48Si24, with its lowest 32 atoms held, in a cell of 1.35 nm² by 22.5 Å, with a dipole correction. Its k-mesh is 2×2 shifted for structures and 3×3 shifted for energies, which are extrapolated from a Gaussian smearing of 0.2 eV. Each energy had a search for lower electronic states. rev-vdW-DF2's also tested for a magnet, and the other methods have spin only where it found one. Free molecules and solids were relaxed in rev-vdW-DF2 too, in cells and meshes of their own, and each method has one cutoff for them and the slab. Atoms count as bonded within 1.22 times the sum of their covalent radii plus 0.1 Å, and hollows of different stacking aren't told apart. Wavenumbers are with the slab held still, so by the reduced mass the stretch of a bond to one of its atoms is too low, by up to about half where that atom is much the lighter.", "search": "The learned potential PET-MAD relaxed 40 starts, which were made by bringing the free molecule down onto the face, and as that could put its centre on the slab, 24 more that were docked. It then tried 16 changes to the lowest. Another learned potential relaxed 48 more starts. DFT relaxed 5 of the proposed structures.", "known_errors": ["Against 9 binding energies of H, O and small molecules on Ru, Rh and Ir, derived from measurements, the mean absolute error was 0.33 eV (29% of the mean size) in rev-vdW-DF2, 0.49 (43%) in r²SCAN+rVV10, 0.33 (29%) in optB88-vdW and 0.29 (25%) in RPBE. In rev-vdW-DF2, all of them were too strong. RPBE's error is mostly that of NH₃ and two alkanes, which it binds too weakly or not at all. In rev-vdW-DF2, 7 differences between them of over 0.2 eV (0.61 on average) were 25% off, and 100% had the right sign. So rev-vdW-DF2 missed our pass mark (0.2 eV and 25%, with differences under 50% off and 85% right in sign). Trends between faces are barely tested. No measured case had a halogen, a precursor or a large ligand, or was on Mo or a compound.", "A random 75 early fragments were searched again, about three times as hard and from another seed. In rev-vdW-DF2 that found a state over 0.1 eV lower (3% of a mean formation energy) in 6 of them, by at most 0.8 eV. The larger ones among them had had about 50 to 65 starts on PET-MAD, where later ones have 112."], "adsorption_energy_eV": {"reaction": "H2(g) → H2*", "rev-vdW-DF2": -0.38, "r²SCAN+rVV10": -0.45, "optB88-vdW": -0.32, "RPBE": -0.16, "range": "0.29 eV, 89% of their mean size (0.13 eV without RPBE)", "signs": "agree"}, "desorption": {"about": "Whole, by detailed balance with an ideal gas, assuming that every collision sticks with no barrier, on 15 sites a nm². It may react sooner. The adsorbate's atoms vibrate harmonically on a rigid slab, with imaginary modes and those under 50 cm⁻¹ raised to that, which understates the entropy of what is loosely bound.", "°C": [200, 300, 400], "rev-vdW-DF2_zero_point_change_on_adsorbing_eV": 0.13, "free_energy_of_adsorption_at_10_Pa_eV": {"rev-vdW-DF2": [0.65, 0.85, 1.05], "r²SCAN+rVV10": [0.58, 0.78, 0.98], "optB88-vdW": [0.7, 0.9, 1.1]}, "log10_rate_constant_per_s": {"rev-vdW-DF2": [11.6, 12.2, 12.5], "r²SCAN+rVV10": [10.9, 11.6, 12.0], "optB88-vdW": [12.2, 12.6, 12.9], "range": [1.3, 1.0, 0.9]}, "unbound_at_this_structure_or_too_weakly_bound_for_a_rate_in": ["RPBE"]}, "in_rev-vdW-DF2": {"bonded": "H to 1 Mo (×2)", "bonds_to_the_slab_Å": {"H1–Mo(s)": [1.91], "H2–Mo(s)": [1.91]}, "own_bonds_Å": {"H1–H2": 0.84}, "bader_charge_e": -0.08, "bader_charges_e": {"H1": -0.04, "H2": -0.04}, "work_function_eV": {"clean": 4.7, "with_it": 4.58}, "d_band_centre_of_the_bonded_atoms_when_clean_eV": -0.28, "largest_move_of_a_slab_atom_Å": 0.14, "wavenumbers_cm-1": "310 373 464 889 1492 2916", "poses_and_their_eV_above_it_on_the_structures_mesh": [["H to 1 Mo (×2)", 0.0], ["no bond to the slab", 0.31]], "structure_Å": "H1 0.00 0.00 1.40; H2 0.69 -0.49 1.40; Mo(s) 0.27 -0.35 -0.47"}, "run_times": ["a search for a fragment's poses with the learned potential PET-MAD (74 atoms): 199 s on 16 vCPUs (AMD EPYC).", "relaxations with a learned potential, and not DFT (74 atoms): 3 s on one shared H100.", "rev-vdW-DF2 relaxation of a slab, 6 runs (72 to 74 atoms): 31 to 212 s each on 16 vCPUs (AMD EPYC).", "rev-vdW-DF2 single point on a slab, with a search for lower electronic states, 3 runs (72 to 74 atoms): 19 to 299 s each on 16 vCPUs (AMD EPYC).", "r²SCAN+rVV10 single point on a slab, with a search for lower electronic states, 2 runs (72 to 74 atoms): 95 to 153 s each on 16 vCPUs (AMD EPYC).", "optB88-vdW single point on a slab, with a search for lower electronic states, 2 runs (72 to 74 atoms): 30 to 59 s each on 16 vCPUs (AMD EPYC).", "RPBE single point on a slab, with a search for lower electronic states, 2 runs (72 to 74 atoms): 39 to 40 s each on 16 vCPUs (AMD EPYC).", "rev-vdW-DF2 force constants of an adsorbate by finite differences in the DFT code (74 atoms): 198 s on 16 vCPUs (AMD EPYC)."]}